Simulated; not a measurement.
{"formula": "Ca2Ag3InGe4", "space_group": "P-4m2", "property": "relaxed structure and formation energy", "method": {"name": "r²SCAN", "program": "dft", "known_error": "On alloys and other crystals with few anions or none in our tests, it missed measured formation enthalpies by 0.05 eV per atom and volumes by 1.5% on average. Its competing phases and elements may have used any of our builds. Put on one zero, their energies agreed within 0.13 meV per atom in nine of ten, but about one magnetic run in fifty ended in another state."}, "notes": ["A learned potential took the relaxation's first steps, and DFT finished it. No distortion of lower symmetry was looked for, except any that an order of spins or orbitals brings, so the crystal may be unstable against one.", "The hull is built from a list of measured and predicted phases of these elements, in the same method. Most of those were relaxed by a learned potential and then loosely by DFT, which in a few left the potential's cell as it was.", "In our tests the cohesive energies of 22 transition metals missed by 0.4 eV per atom on average, and a compound carries its elements' errors in proportion.", "The states at the Fermi level are averaged over about 0.1 eV.", "A label such as Ag1 counts that element's sites, in the structure's order.", "The formation energy is relative to fcc Ca, fcc Ag, tetragonal In and diamond Ge.", "Our list of phases has no other structure of this formula, so none was compared."], "structure": {"cell": {"a": 4.269, "c": 11.674}, "sites": [["Ca", "2g", 0, 0.5, 0.2559], ["Ag", "1a", 0, 0, 0], ["Ag", "2g", 0, 0.5, 0.6382], ["In", "1b", 0.5, 0.5, 0], ["Ge", "1c", 0.5, 0.5, 0.5], ["Ge", "1d", 0, 0, 0.5], ["Ge", "2g", 0, 0.5, 0.8533]], "relaxed_in": "r²SCAN", "before_relaxation": {"source": "a guess, made by putting other elements into a known structure and scaling its cell", "space_group": "P-4m2", "cell": {"a": 4.314, "c": 11.607}, "sites": [["Ca", "2g", 0, 0.5, 0.2532], ["Ag", "1a", 0, 0, 0], ["Ag", "2g", 0, 0.5, 0.6366], ["In", "1b", 0.5, 0.5, 0], ["Ge", "1c", 0.5, 0.5, 0.5], ["Ge", "1d", 0, 0, 0.5], ["Ge", "2g", 0, 0.5, 0.8572]]}}, "values": {"formation_energy_eV_per_atom": -0.271, "energy_above_hull_meV_per_atom": 87, "cohesive_energy_eV_per_atom": 3.34, "band_gap_eV": 0.0, "states_at_fermi_level_per_eV_per_atom": 0.25, "unenhanced_sommerfeld_coefficient_mJ_per_K2_per_mol_of_atoms": 0.6, "density_g_per_cm3": 6.32, "volume_Å3_per_atom": 21.27, "magnetic_order": "none", "dimensions_of_bonding": 3, "is_polar": false, "nearest_neighbours_Å": {"Ag–Ge": 2.51, "In–Ge": 2.74, "Ca–Ag": 3.26}, "neighbours": {"Ca": "6 Ag (4 at 3.26 and 2 at 3.67 Å), 8 Ge (4 at 3.28 and 4 at 3.56 Å) and 2 In at 3.67 Å", "Ag1": "4 Ge at 2.74 Å, 4 In at 3.02 Å and 4 Ca at 3.67 Å", "Ag2": "5 Ge (1 at 2.51 and 4 at 2.68 Å) and 4 Ca at 3.26 Å", "In": "4 Ge at 2.74 Å, 4 Ag at 3.02 Å and 4 Ca at 3.67 Å", "Ge1 and Ge2": "4 Ag at 2.68 Å, 4 Ge at 3.02 Å and 4 Ca at 3.56 Å [distorted cuboctahedron]", "Ge3": "3 Ag (1 at 2.51 and 2 at 2.74 Å), 2 In at 2.74 Å and 4 Ca at 3.28 Å"}, "lowest_mixture_of_other_formulas": [{"formula": "CaGe2", "space_group": "R-3m", "share_of_atoms": 0.6, "formation_energy_eV_per_atom": -0.56, "structure_is_from": "the Materials Project"}, {"formula": "Ag3In", "space_group": "Pmmn", "share_of_atoms": 0.4, "formation_energy_eV_per_atom": -0.054, "structure_is_by_analogy": true}], "energy_above_that_mixture_meV_per_atom": 87}, "notes_on_the_results": {"notes": ["No lower state came from starting with parallel or opposed spins."]}, "run_times": {"relaxation_and_ground_state": ["The learned potential PET-MAD, first guess at the structure, which DFT may not use (10 atoms): 10 s on 4 vCPUs (Intel Xeon).", "r²SCAN single point, 8 runs: from 10 s (10 atoms, 144 k-points, light settings) to 36 s (20 atoms, 72 k-points, spin-polarised, light settings) on 4 vCPUs (AMD EPYC), summing to 2.3 min.", "r²SCAN single point, 2 runs (20 atoms, 72 k-points, spin-polarised, light settings): 24 to 33 s each on 16 vCPUs (AMD EPYC).", "r²SCAN relaxation (10 atoms, 196 k-points, 6 steps): 11 s on 16 vCPUs (AMD EPYC).", "r²SCAN single point with band energies (10 atoms, 200 k-points, bands at 121 k-points): 17 s on 16 vCPUs (AMD EPYC).", "Together these used 33 vCPU-minutes."]}}